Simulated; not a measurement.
{"formula": "NaVO3", "space_group": "C2/c", "property": "Bader charges", "method": {"name": "r²SCAN, with Bader's analysis of the density", "program": "our DFT code", "known_error": "In our tests on over 100 crystals, our DFT code's and VASP's mean charges of an element differed by 0.01 e in the median, and by about 0.3 e at most, in perchlorates, where our DFT code's match a calculation with all the electrons."}, "notes": ["Sites are numbered by element in the order of the structure's list, and are given only where an element's atoms differ by 0.05 e or more.", "A Bader charge is not an oxidation state: in a salt it's usually smaller, and in an alloy it also counts how the atoms share the space.", "Our own script averages the atoms' charges, and gives any maximum of the density on a bond between two like atoms of a non-metal or metalloid to those atoms.", "The remaining notes are on the crystal's structure and ground state.", "A measured crystal that otherwise matches it is reported with a distortion to a lower symmetry, which the calculated one lacks.", "In a chromate or an alkali metal's vanadate, the gap in r²SCAN can be too wide, as four were by 15 to 23% in our tests."], "structure": {"cell": {"a": 10.615, "b": 9.424, "c": 5.877, "beta": 109.62}, "sites": [["Na", "4e", 0, 0.088, 0.25], ["Na", "4e", 0, 0.7159, 0.25], ["V", "8f", 0.2078, 0.4102, 0.2327], ["O", "8f", 0.1276, 0.1001, 0.6662], ["O", "8f", 0.1434, 0.2513, 0.1738], ["O", "8f", 0.1476, 0.4967, 0.4498]], "relaxed_in": "r²SCAN", "starting_structure": "a measured one from the Crystallography Open Database"}, "values": {"mean_charges_e": {"Na": 0.9, "V": 2.26, "O": -1.05}, "charges_of_unlike_sites_e": {"O1": -1.04, "O2": -0.98, "O3": -1.14}, "mean_basin_volumes_Å3": {"Na": 8.5, "V": 7.6, "O": 17.7}}, "ground_state": {"method": "r²SCAN", "program": "our DFT code", "energy_above_hull_meV_per_atom": 0, "magnetic_order": "none"}, "notes_on_the_results": {"notes": ["The remaining notes are on the crystal's structure and ground state.", "The crystal's relaxation began in space group Cc with 20 atoms in the primitive cell, and ended within 0.03 Å of the higher symmetry of space group C2/c."]}, "run_times": {"this_property": ["Our DFT code, r²SCAN single point with Bader charges (20 atoms, 144 k-points): 14 s on 16 vCPUs (AMD EPYC)."]}}